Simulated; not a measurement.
{"formula": "Nb2Se3S", "space_group": "P3m1", "property": "Bader charges", "method": {"name": "r²SCAN+rVV10, with Bader's analysis of the density", "program": "our DFT code", "known_error": "In our tests on over 100 crystals, our DFT code's and VASP's mean charges of an element differed by 0.01 e in the median, and by about 0.3 e at most, in perchlorates, where our DFT code's match a calculation with all the electrons."}, "notes": ["Sites are numbered by element in the order of the structure's list, and are given only where an element's atoms differ by 0.05 e or more.", "A Bader charge is not an oxidation state: in a salt it's usually smaller, and in an alloy it also counts how the atoms share the space.", "Our own script averages the atoms' charges, and gives any maximum of the density on a bond between two like atoms of a non-metal or metalloid to those atoms.", "Electrons between the atoms, as in an electride, count as an atom's unless the density has a maximum there.", "The remaining notes are on the crystal's structure and ground state.", "r²SCAN+rVV10 can give a metal moments that are too large, or that the real one lacks, and can choose the wrong order."], "caution": "The crystal's structure or ground state is in some doubt; see the notes after the results.", "structure": {"cell": {"a": 3.442, "c": 12.649}, "sites": [["Nb", "1a", 0, 0, 0], ["Nb", "1a", 0, 0, 0.4854], ["Se", "1b", "1/3", "2/3", 0.1325], ["Se", "1b", "1/3", "2/3", 0.8673], ["Se", "1c", "2/3", "1/3", 0.6202], ["S", "1c", "2/3", "1/3", 0.3674]], "relaxed_in": "r²SCAN+rVV10", "starting_structure": "a calculated one from the Open Quantum Materials Database"}, "values": {"mean_charges_e": {"Nb": 1.58, "Se": -0.75, "S": -0.92}, "charges_of_unlike_sites_e": {"Nb1": 1.52, "Nb2": 1.64}, "mean_basin_volumes_Å3": {"Nb": 13.6, "Se": 26.2, "S": 23.9}}, "ground_state": {"method": "r²SCAN+rVV10", "program": "our DFT code", "energy_above_hull_meV_per_atom": 8, "magnetic_order": "ferromagnetic", "kind_of_order_is_decided_in_this_method": false}, "notes_on_the_results": {"notes": ["The remaining notes are on the crystal's structure and ground state.", "The magnetic order is undecided, since the lowest states are too close to rank with confidence."]}, "run_times": {"this_property": ["Our DFT code, r²SCAN+rVV10 single point with Bader charges (6 atoms, 1,024 k-points, spin-polarised): 45 s on 16 vCPUs (AMD EPYC)."]}}